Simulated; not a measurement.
{"formula": "V6CrSi", "space_group": "Pm-3", "property": "plasma frequency and Fermi velocity", "method": {"name": "r²SCAN", "program": "The DFT code and BoltzTraP2 26.3.1", "known_error": "In our tests on 28 metals, its plasma frequencies missed the measured ones by 13% in the median and were mostly too high, most of all in the magnets Fe and FeSn, at 1.7 and 2.6 times the measured."}, "notes": ["BoltzTraP2 interpolated the bands from 295 irreducible k-points. The sums over the Fermi surface are at 300 K, without spin–orbit coupling. The plasma frequency is Drude's, unscreened. All electrons are taken to have one mean free path λ, which isn't calculated. Correlations that make electrons heavier are left out.", "These are the figures of the magnetic order that is given, and can change much with that order.", "The remaining notes are on the crystal's structure and ground state.", "r²SCAN puts the magnetic metals Cr, Fe and Co too low in energy beside many of their compounds, so one that has been made can seem unstable, most of all where that element is among its competing phases.", "r²SCAN can give a metal moments that are too large, or that the real one lacks, and can choose the wrong order."], "structure": {"cell": {"a": 4.692}, "sites": [["V", "6f", 0.2471, 0, 0.5], ["Cr", "1a", 0, 0, 0], ["Si", "1b", 0.5, 0.5, 0.5]], "relaxed_in": "r²SCAN", "starting_structure": "a calculated one from the Alexandria database"}, "values": {"plasma_frequency_eV": 2.19, "rms_fermi_velocity_1e5_m_per_s": 2.17, "resistivity_times_mean_free_path_1e-16_ohm_m2": 24.6, "spin_polarisation_of_current_percent": 50}, "ground_state": {"method": "r²SCAN", "program": "dft", "energy_above_hull_meV_per_atom": 24, "magnetic_order": "ferrimagnetic"}, "notes_on_the_results": {"notes": ["The mean plasma frequency is 1.90 eV for the majority spin and 1.09 eV for the minority spin, which add in squares. In these sums the two spins have 0.28 and 0.22 states per eV and atom, with root-mean-square velocities of 2.53 and 1.62 × 10⁵ m/s. With one relaxation time, the current's spin polarisation is 50%, in favour of the majority spin."]}, "run_times": {"this_property": ["r²SCAN single point with band energies (8 atoms, 864 k-points, bands at 48 k-points, spin-polarised): 26 s on 4 vCPUs (AMD EPYC).", "r²SCAN single point with band energies, 4 runs (8 atoms, 864 k-points, spin-polarised): from 13 s (bands at 121 k-points) to 22 s (bands at 320 k-points) on 16 vCPUs (AMD EPYC), summing to 66 s.", "BoltzTraP2, band interpolation and Boltzmann transport, 3 runs (8 atoms, 17 bands): from 6 s (48 irreducible k-points) to 7 s (295 irreducible k-points) on 4 vCPUs (AMD EPYC), summing to 19 s.", "Together these used 21 vCPU-minutes."]}}